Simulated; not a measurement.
{"formula": "BaRhF6", "space_group": "R-3m", "property": "Bader charges", "method": {"name": "r²SCAN, with Bader's analysis of the density", "program": "our DFT code", "known_error": "In our tests on over 100 crystals, our DFT code's and VASP's mean charges of an element differed by 0.01 e in the median, and by about 0.3 e at most, in perchlorates, where our DFT code's match a calculation with all the electrons."}, "notes": ["A Bader charge is not an oxidation state: in a salt it's usually smaller, and in an alloy it also counts how the atoms share the space.", "Our own script averages the atoms' charges, and gives any maximum of the density on a bond between two like atoms of a non-metal or metalloid to those atoms.", "The remaining notes are on the crystal's structure and ground state.", "r²SCAN can choose the wrong magnetic order, or give one to a crystal that really has none."], "caution": "The crystal's structure or ground state is in some doubt; see the notes after the results.", "values": {"mean_charges_e": {"Ba": 1.79, "Rh": 2.02, "F": -0.63}, "mean_basin_volumes_Å3": {"Ba": 22.9, "Rh": 10.5, "F": 13.8}}, "structure": {"cell": {"a": 7.475, "c": 7.197}, "sites": [["Ba", "3a", 0, 0, 0], ["Rh", "3b", 0, 0, 0.5], ["F", "18h", 0.1174, 0.8826, 0.6624]], "relaxed_in": "r²SCAN", "starting_structure": "a calculated one from the Materials Project"}, "ground_state": {"method": "r²SCAN", "program": "our DFT code", "energy_above_hull_meV_per_atom": 5, "magnetic_order": "ferromagnetic", "kind_of_order_is_decided_in_this_method": false}, "notes_on_the_results": {"notes": ["The remaining notes are on the crystal's structure and ground state.", "The crystal lies 5 meV per atom above another structure of this formula, one built by analogy with a form of BaIrF₆, in space group R-3.", "The magnetic order is undecided, since the lowest states are too close to rank with confidence.", "A distortion to a lower symmetry strains the crystal by up to 1.6% and shifts atoms by up to 0.02 Å, which is averaged out in the structure that is given.", "Without a U, the gap in r²SCAN of a compound with moments on an open d shell can be several times too narrow.", "The ground state leaves out spin–orbit coupling, which is strong on Rh, and can change or remove the moments, and with them the order and any gap."]}, "run_times": {"this_property": ["Our DFT code, r²SCAN single point with Bader charges (16 atoms, 168 k-points, spin-polarised): 19 s on 16 vCPUs (AMD EPYC)."]}}